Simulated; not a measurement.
{"formula": "MgWO4", "space_group": "P2/c", "property": "relaxed structure and ground state", "method": {"name": "PBE", "program": "VASP 6.6.1", "in_general": "The crystal is relaxed with density functional theory in VASP, a plane-wave PAW code, using PBE, a GGA functional, with spin. DFT starts from a learned potential's guess (PET-MAD or PET-OMat) where that lies near the starting structure, and from the starting structure too where the guess goes far. A few collinear magnetic orders are tried wherever a moment survives, and the relaxation keeps the starting symmetry unless such an order lowers it. All this is at 0 K, for perfectly ordered crystals, without zero-point energy, spin–orbit coupling, a Hubbard U or long-range dispersion forces. VASP gives the energies, forces and stresses, and our own optimiser moves the atoms and the cell, with the stress corrected for the finite cutoff."}, "structure": {"cell": {"a": 4.737, "b": 5.757, "c": 4.974, "beta": 90.66}, "sites": [["Mg", "2e", 0, 0.1721, 0.25], ["W", "2f", 0.5, 0.681, 0.25], ["O", "4g", 0.2431, 0.1246, 0.6007], ["O", "4g", 0.2852, 0.3924, 0.063]], "relaxed_in": "PBE", "starting_structure": "a measured one from the Crystallography Open Database", "before_relaxation": {"space_group": "P2/c", "cell": {"a": 4.695, "b": 5.683, "c": 4.937, "beta": 90.93}, "sites": [["Mg", "2e", 0, 0.175, 0.25], ["W", "2f", 0.5, 0.6818, 0.25], ["O", "4g", 0.245, 0.123, 0.599], ["O", "4g", 0.28, 0.394, 0.065]]}}, "values": {"volume_Å3_per_atom": 11.3, "density_g_per_cm3": 6.66, "formation_energy_eV_per_atom": -2.431, "band_gap_eV": 3.32, "least_direct_gap_eV": 3.4, "magnetic_order": "none"}, "measured": ["Measured at an unlisted temperature: a = 4.695 Å, b = 5.683 Å, c = 4.937 Å and β = 90.93° (Zeitschrift für Kristallographie 207, 193, 1993; COD 9013903). The relaxed volume is 3.0% larger. In the measured cell, the relaxed fractional coordinates put every atom within 0.03 Å of its measured place."], "notes_on_the_results": {"notes": ["Relaxed MgWO₄: space group P2/c, 12 atoms in the primitive cell, 11.30 Å³ per atom, 6.66 g/cm³", "Neighbours: Mg has 6 O (2 at 2.08, 2 at 2.10 and 2 at 2.19 Å) [MgO₆ octahedron, angles 78 to 105°]. W has 6 O (2 at 1.81, 2 at 1.92 and 2 at 2.15 Å) [WO₆ octahedron, uneven bonds, angles 74 to 103°]. O1 has 1 W at 1.81 Å and 2 Mg at 2.10 and 2.19 Å. O2 has 2 W at 1.92 and 2.15 Å and 1 Mg at 2.08 Å. The shortest Mg–Mg distance is 3.18 Å, W–W 3.24 Å and Mg–W 3.52 Å.", "Formation energy: −2.431 eV per atom, from hcp Mg (space group P6_3/mmc), bcc W (space group Im-3m) and O₂ molecules.", "Magnetism: no moments survive from a start with parallel spins.", "Band gap (PBE): 3.32 eV, indirect, from the zone-boundary point k = (0.5, 0, 0) to the zone-boundary point k = (0, 0.5, 0). The least direct gap is 3.40 eV, at the zone-boundary point k = (0, 0.5, 0). Here k is in the reciprocal axes of the conventional cell."]}, "run_times": {"this_calculation": ["VASP, PBE single point, 2 runs (12 atoms): 79 s (144 k-points) and 1.8 min (36 k-points, spin-polarised, light settings) on 16 vCPUs (AMD EPYC).", "The learned potential PET-OMat, finite-difference Hessian to precondition DFT's relaxation (12 atoms): 10 s on 4 vCPUs (AMD EPYC).", "VASP, PBE relaxation (12 atoms, 36 k-points, 3 steps): 62 s on 16 vCPUs (AMD EPYC).", "VASP, PBE single point with band energies (12 atoms, 72 k-points, bands at 188 k-points): 2.2 min on 16 vCPUs (AMD EPYC).", "Together these used 1.7 vCPU-hours."]}}